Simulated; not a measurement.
{"material": "amorphous Y₀.₆Si₀.₄O₁.₇ on Ga₂AsP", "family": "amorphous insulators on silicon, germanium and other cubic channels", "design": {"channel": "Ga2AsP", "host": "Y", "guest": "Si", "share": 0.4, "nitrogen": 0}, "what": "one periodic stack of amorphous Y₀.₆Si₀.₄O₁.₇ and Ga₂AsP(001), with two interfaces", "formula": "Ga48Y28As20O92P20Si19", "method": "A stack is periodic, with two abrupt interfaces on Ga₂AsP(001), and has no native oxide, interlayer, hydrogen or fixed charge. Both of the channel's faces end in Ga. The insulator has just enough extra anions to take the electrons of the faces' cut bonds. The channel is an unstrained, ordered cell of eight atoms, and not a random alloy. The insulator was melted and quenched between the faces by the learned potential PET-MAD, with every mass set to 25 u, under restraints that keep the channel whole, its back bonds free of anions, the anions apart and the film unpolarised. Then r²SCAN relaxed it for up to about eight steps at one k-point, with the channel's inner planes held, and lined up the two sides by the potentials at their atoms. The insulator's edges are medians over 6 cells of the glass alone, which PET-MAD quenched and r²SCAN relaxed. They are from PBE0 with 1/ε∞ of exact exchange, in one snapshot of PET-MAD's zero-point and 300 K vibrations. The channel's edges are HSE06's at r²SCAN's lattice, with the valence edge raised as spin–orbit coupling raises r²SCAN's. The code is our DFT code, but for the channel's lattice and spin–orbit shift and the glass's ε∞, which are VASP's.", "check_against_measurements": {"summary": "This method failed its check, against internal photoemission from one group on 12 channels and photoemission from seven groups on silicon. Between channels, a change in the insulator's conduction edge over the channel's valence edge was 0.68 eV off (root mean square), where 0.5 was allowed and predicting no change gives 0.70. A change of insulator was 0.69 eV off for electrons, against 0.64, and 0.87 for holes, against 0.92. Without silica, both were about twice as far off as predicting no change. Against internal photoemission, the conduction edges of insulators other than silica lay 0.5 eV too low on silicon, on average, and 0.5 eV too high on germanium. Barriers for holes were 0.7 eV too high on average, and Al₂O₃'s and HfO₂'s on silicon 0.9 to 2.3 eV too high. Nine of the alloy channels weren't compared, SiGe among them. The channel's gap, which the barrier for electrons subtracts, is unchecked, as are the density, the permittivity and the bonds.", "properties": {}}, "caveats": ["The potential feels no long-range field, and it sets where the ions near the interface end up, and so the interface's dipole. Melting eight pairs again in r²SCAN moved their mean barriers by up to 0.7 eV, and the standard errors leave that out.", "A stack has a gap if r²SCAN gives it over 0.3 eV at its one k-point. The others are averaged in, and the mean is unsound if they are the majority.", "By our own rule, a cell is partly crystallised if its cations' strongest Bragg peak is over half a perfect crystal's. Glassy ones have 0.15 to 0.4 of it, and some lie between.", "The hybrid's gaps of these glasses can miss those of real films by about 2 eV either way. Silica's is 9.9 eV against a measured 8.9 (Afanas'ev and Stesmans, 2000)."], "this_stack": {"electron_barrier_ev": 2.434, "hole_barrier_ev": 2.657, "r2scan_gap_at_one_k_point_ev": 2.001}, "mean_of_all_stacks": {"electron_barrier_ev": 2.243, "hole_barrier_ev": 2.848, "percent_with_a_gap": 100.0}, "partly_crystallised": false, "strongest_bragg_peak_of_the_cations": 0.223, "mean_atom_of_the_channel_faces": {"bonds_to_insulator_anions": 2.0, "bonds_to_insulator_cations": 0.0, "bonds_along_the_face": 0.0, "share_with_under_four_bonds": 0.0}, "largest_force_left_ev_angstrom": 0.116, "quench_ps": 14.1, "structure_from_learned_potential": {"lattice_angstrom": [[11.115, 0.0, 0.0], [0.0, 11.115, 0.0], [0.0, 0.0, 31.911]], "sites_fractional": [["Ga", 0.0198, 0.0131, 0.4414], ["Ga", 0.2315, 0.2231, 0.439], ["Ga", 0.0287, 0.4976, 0.4368], ["Ga", 0.2244, 0.7437, 0.4395], ["Ga", 0.5259, 0.0236, 0.4366], ["Ga", 0.7323, 0.2515, 0.4348], ["Ga", 0.5327, 0.5145, 0.4347], ["Ga", 0.7404, 0.7312, 0.4372], ["P", 0.1307, 0.363, 0.3937], ["As", 0.3789, 0.1264, 0.3919], ["P", 0.1185, 0.8736, 0.3941], ["As", 0.3775, 0.6306, 0.398], ["P", 0.6294, 0.3795, 0.3881], ["As", 0.8768, 0.126, 0.3975], ["P", 0.6271, 0.8732, 0.3963], ["As", 0.8792, 0.6138, 0.3944], ["Ga", 0.0035, 0.2484, 0.3493], ["Ga", 0.246, 0.9997, 0.3498], ["Ga", 0.0013, 0.7464, 0.3497], ["Ga", 0.2509, 0.5002, 0.351], ["Ga", 0.5032, 0.2513, 0.3476], ["Ga", 0.7474, 0.9983, 0.3508], ["Ga", 0.503, 0.7522, 0.3505], ["Ga", 0.7509, 0.5023, 0.3471], ["P", 0.125, 0.125, 0.3048], ["As", 0.375, 0.375, 0.3048], ["P", 0.125, 0.625, 0.3048], ["As", 0.375, 0.875, 0.3048], ["P", 0.625, 0.125, 0.3048], ["As", 0.875, 0.375, 0.3048], ["P", 0.625, 0.625, 0.3048], ["As", 0.875, 0.875, 0.3048], ["Ga", 0.0044, 0.0, 0.2612], ["Ga", 0.2456, 0.25, 0.2612], ["Ga", 0.0044, 0.5, 0.2612], ["Ga", 0.2456, 0.75, 0.2612], ["Ga", 0.5044, 0.0, 0.2612], ["Ga", 0.7456, 0.25, 0.2612], ["Ga", 0.5044, 0.5, 0.2612], ["Ga", 0.7456, 0.75, 0.2612], ["P", 0.125, 0.375, 0.2177], ["As", 0.375, 0.125, 0.2177], ["P", 0.125, 0.875, 0.2177], ["As", 0.375, 0.625, 0.2177], ["P", 0.625, 0.375, 0.2177], ["As", 0.875, 0.125, 0.2177], ["P", 0.625, 0.875, 0.2177], ["As", 0.875, 0.625, 0.2177], ["Ga", 0.0044, 0.25, 0.1742], ["Ga", 0.2456, 0.0, 0.1742], ["Ga", 0.0044, 0.75, 0.1742], ["Ga", 0.2456, 0.5, 0.1742], ["Ga", 0.5044, 0.25, 0.1742], ["Ga", 0.7456, 0.0, 0.1742], ["Ga", 0.5044, 0.75, 0.1742], ["Ga", 0.7456, 0.5, 0.1742], ["P", 0.125, 0.125, 0.1306], ["As", 0.375, 0.375, 0.1306], ["P", 0.125, 0.625, 0.1306], ["As", 0.375, 0.875, 0.1306], ["P", 0.625, 0.125, 0.1306], ["As", 0.875, 0.375, 0.1306], ["P", 0.625, 0.625, 0.1306], ["As", 0.875, 0.875, 0.1306], ["Ga", 0.9951, 0.0066, 0.0885], ["Ga", 0.2479, 0.2538, 0.0884], ["Ga", 0.0036, 0.4995, 0.0881], ["Ga", 0.2502, 0.75, 0.0874], ["Ga", 0.5, 0.0034, 0.0857], ["Ga", 0.7493, 0.2495, 0.087], ["Ga", 0.5003, 0.5032, 0.0872], ["Ga", 0.7463, 0.7523, 0.0867], ["P", 0.1344, 0.3858, 0.0451], ["As", 0.3747, 0.1388, 0.0429], ["P", 0.1213, 0.8811, 0.0516], ["As", 0.3798, 0.6293, 0.0396], ["P", 0.6306, 0.3825, 0.047], ["As", 0.8742, 0.1279, 0.0388], ["P", 0.6277, 0.8799, 0.042], ["As", 0.8789, 0.6261, 0.0439], ["Ga", 0.0401, 0.2402, 0.0048], ["Ga", 0.2288, 0.0109, 0.0088], ["Ga", 0.0147, 0.7584, 0.0068], ["Ga", 0.2197, 0.5378, 0.9984], ["Ga", 0.5201, 0.2585, 0.0029], ["Ga", 0.7118, 0.027, 0.9956], ["Ga", 0.5316, 0.7358, 0.9981], ["Ga", 0.7386, 0.5115, 0.0026], ["O", 0.1175, 0.1079, 0.9773], ["Y", 0.9483, 0.3089, 0.733], ["O", 0.8721, 0.6749, 0.7211], ["O", 0.4468, 0.4677, 0.7801], ["O", 0.2402, 0.0584, 0.8277], ["O", 0.9481, 0.8717, 0.6637], ["O", 0.9239, 0.4104, 0.8869], ["Si", 0.9839, 0.0852, 0.5456], ["O", 0.1852, 0.4199, 0.8317], ["O", 0.9047, 0.7075, 0.8941], ["Y", 0.2382, 0.0649, 0.8938], ["Y", 0.9504, 0.049, 0.9327], ["Si", 0.2837, 0.7874, 0.6052], ["O", 0.3916, 0.6778, 0.7406], ["O", 0.5619, 0.4762, 0.6217], ["O", 0.1612, 0.8404, 0.7042], ["Si", 0.8264, 0.5785, 0.6877], ["O", 0.4701, 0.9671, 0.6625], ["O", 0.9485, 0.8461, 0.9638], ["O", 0.6271, 0.3072, 0.7967], ["Y", 0.6429, 0.3339, 0.6696], ["Y", 0.2792, 0.9806, 0.519], ["Y", 0.121, 0.6502, 0.5248], ["Y", 0.8776, 0.088, 0.6544], ["O", 0.0691, 0.9556, 0.8973], ["O", 0.3621, 0.4019, 0.5801], ["O", 0.3242, 0.8951, 0.9862], ["Y", 0.2647, 0.5197, 0.6216], ["O", 0.7425, 0.2708, 0.7286], ["Si", 0.5933, 0.8853, 0.6648], ["O", 0.6294, 0.8824, 0.8219], ["O", 0.9449, 0.1709, 0.7976], ["O", 0.543, 0.6608, 0.8058], ["O", 0.1305, 0.6134, 0.4573], ["O", 0.8427, 0.8098, 0.4719], ["O", 0.8177, 0.9661, 0.7828], ["Y", 0.1282, 0.3857, 0.8995], ["Si", 0.8753, 0.3442, 0.9297], ["Y", 0.6923, 0.5039, 0.7775], ["O", 0.0089, 0.4396, 0.4929], ["Si", 0.3881, 0.8893, 0.9401], ["Y", 0.6672, 0.4769, 0.5179], ["Si", 0.4162, 0.6108, 0.7842], ["O", 0.5776, 0.3345, 0.5536], ["O", 0.1361, 0.321, 0.7503], ["O", 0.2692, 0.1732, 0.6902], ["O", 0.2166, 0.2099, 0.6158], ["Si", 0.1534, 0.1763, 0.6596], ["O", 0.6136, 0.1473, 0.9763], ["Y", 0.327, 0.332, 0.7267], ["Y", 0.0185, 0.7724, 0.7488], ["O", 0.9098, 0.4578, 0.689], ["Si", 0.6947, 0.0056, 0.8057], ["O", 0.3037, 0.6288, 0.8168], ["O", 0.3227, 0.2784, 0.9022], ["O", 0.6479, 0.6144, 0.4648], ["O", 0.0963, 0.2061, 0.8803], ["O", 0.0397, 0.9482, 0.7741], ["Y", 0.3832, 0.0967, 0.6188], ["Y", 0.9051, 0.5774, 0.8429], ["Si", 0.3784, 0.3916, 0.9277], ["O", 0.1052, 0.0359, 0.6566], ["O", 0.1062, 0.4446, 0.5898], ["O", 0.6146, 0.7699, 0.633], ["O", 0.4379, 0.0222, 0.4844], ["O", 0.7503, 0.9777, 0.9404], ["Y", 0.7632, 0.7796, 0.9305], ["O", 0.0324, 0.2565, 0.6648], ["Y", 0.5092, 0.6267, 0.674], ["O", 0.7745, 0.4303, 0.952], ["O", 0.2835, 0.8486, 0.9079], ["O", 0.657, 0.6345, 0.9731], ["Y", 0.3724, 0.8711, 0.7191], ["O", 0.0698, 0.6284, 0.7975], ["Si", 0.3715, 0.0835, 0.8058], ["O", 0.771, 0.6853, 0.8062], ["O", 0.9814, 0.7668, 0.5399], ["Y", 0.8063, 0.8045, 0.616], ["Y", 0.9279, 0.4067, 0.6203], ["Si", 0.9051, 0.3575, 0.5146], ["O", 0.1227, 0.5948, 0.8747], ["O", 0.5039, 0.2526, 0.6272], ["O", 0.5207, 0.4152, 0.48], ["O", 0.148, 0.8205, 0.6225], ["O", 0.1279, 0.0833, 0.5485], ["O", 0.4253, 0.0251, 0.9256], ["Y", 0.7913, 0.2849, 0.8409], ["Y", 0.1389, 0.2261, 0.8097], ["O", 0.7181, 0.4829, 0.8487], ["Y", 0.599, 0.1119, 0.9026], ["O", 0.3452, 0.2244, 0.7892], ["O", 0.2596, 0.4528, 0.9501], ["O", 0.9629, 0.2309, 0.5317], ["O", 0.6241, 0.0855, 0.7702], ["Si", 0.4983, 0.3669, 0.5948], ["O", 0.6493, 0.7078, 0.879], ["O", 0.5617, 0.8092, 0.7076], ["O", 0.4332, 0.4782, 0.8912], ["O", 0.3681, 0.1498, 0.5538], ["O", 0.2866, 0.287, 0.4881], ["O", 0.608, 0.2992, 0.8843], ["O", 0.3603, 0.4749, 0.6792], ["O", 0.9255, 0.1016, 0.7221], ["O", 0.4644, 0.1151, 0.8445], ["O", 0.8339, 0.6102, 0.6377], ["Si", 0.8771, 0.8501, 0.5186], ["O", 0.3355, 0.909, 0.5845], ["O", 0.8672, 0.422, 0.7905], ["O", 0.1193, 0.6558, 0.9768], ["O", 0.258, 0.6726, 0.5743], ["O", 0.6211, 0.1513, 0.4588], ["O", 0.5189, 0.2597, 0.722], ["O", 0.9402, 0.99, 0.5072], ["O", 0.6856, 0.5323, 0.7025], ["Si", 0.1747, 0.568, 0.8272], ["O", 0.8298, 0.2128, 0.9157], ["Y", 0.4578, 0.327, 0.8376], ["O", 0.3948, 0.9833, 0.7713], ["Si", 0.935, 0.0456, 0.7688], ["Si", 0.6254, 0.2236, 0.7539], ["Y", 0.2044, 0.2773, 0.5521], ["O", 0.7705, 0.8514, 0.5521], ["O", 0.5076, 0.8056, 0.9469], ["Si", 0.6508, 0.7387, 0.8289], ["Y", 0.0938, 0.7661, 0.9131], ["O", 0.7896, 0.3419, 0.4825], ["O", 0.1515, 0.0894, 0.4622], ["O", 0.716, 0.9628, 0.6571], ["Y", 0.4743, 0.227, 0.5022], ["O", 0.9164, 0.0528, 0.5881], ["O", 0.7233, 0.0877, 0.8466], ["O", 0.997, 0.3338, 0.9582], ["O", 0.3531, 0.7203, 0.6443], ["Si", 0.0915, 0.89, 0.6622], ["O", 0.2296, 0.8001, 0.4939], ["Y", 0.6233, 0.5017, 0.9052], ["O", 0.8445, 0.4322, 0.5532], ["O", 0.7971, 0.267, 0.6384], ["O", 0.4815, 0.3716, 0.9625]]}, "structure_after_r2scan": {"lattice_angstrom": [[11.115, 0.0, 0.0], [0.0, 11.115, 0.0], [0.0, 0.0, 31.911]], "sites_fractional": [["Ga", 0.0146, 0.0099, 0.4408], ["Ga", 0.2289, 0.2204, 0.4377], ["Ga", 0.0257, 0.4983, 0.4337], ["Ga", 0.2261, 0.744, 0.4358], ["Ga", 0.5243, 0.0214, 0.4346], ["Ga", 0.7297, 0.2511, 0.4329], ["Ga", 0.5316, 0.5116, 0.4327], ["Ga", 0.7347, 0.7297, 0.4351], ["P", 0.1287, 0.3612, 0.3922], ["As", 0.3774, 0.1258, 0.3907], ["P", 0.1154, 0.8743, 0.3926], ["As", 0.3778, 0.6285, 0.3962], ["P", 0.6284, 0.3786, 0.3862], ["As", 0.8756, 0.1252, 0.3966], ["P", 0.6243, 0.8717, 0.3942], ["As", 0.8769, 0.6148, 0.3932], ["Ga", 0.0019, 0.2464, 0.3489], ["Ga", 0.244, 0.9991, 0.3496], ["Ga", 0.0009, 0.7459, 0.3492], ["Ga", 0.2491, 0.4991, 0.3507], ["Ga", 0.5024, 0.25, 0.3471], ["Ga", 0.7467, 0.9982, 0.3506], ["Ga", 0.5024, 0.7503, 0.3494], ["Ga", 0.7501, 0.5021, 0.3464], ["P", 0.125, 0.125, 0.3048], ["As", 0.375, 0.375, 0.3048], ["P", 0.125, 0.625, 0.3048], ["As", 0.375, 0.875, 0.3048], ["P", 0.625, 0.125, 0.3048], ["As", 0.875, 0.375, 0.3048], ["P", 0.625, 0.625, 0.3048], ["As", 0.875, 0.875, 0.3048], ["Ga", 0.0044, 0.0, 0.2612], ["Ga", 0.2456, 0.25, 0.2612], ["Ga", 0.0044, 0.5, 0.2612], ["Ga", 0.2456, 0.75, 0.2612], ["Ga", 0.5044, 0.0, 0.2612], ["Ga", 0.7456, 0.25, 0.2612], ["Ga", 0.5044, 0.5, 0.2612], ["Ga", 0.7456, 0.75, 0.2612], ["P", 0.125, 0.375, 0.2177], ["As", 0.375, 0.125, 0.2177], ["P", 0.125, 0.875, 0.2177], ["As", 0.375, 0.625, 0.2177], ["P", 0.625, 0.375, 0.2177], ["As", 0.875, 0.125, 0.2177], ["P", 0.625, 0.875, 0.2177], ["As", 0.875, 0.625, 0.2177], ["Ga", 0.0044, 0.25, 0.1742], ["Ga", 0.2456, 0.0, 0.1742], ["Ga", 0.0044, 0.75, 0.1742], ["Ga", 0.2456, 0.5, 0.1742], ["Ga", 0.5044, 0.25, 0.1742], ["Ga", 0.7456, 0.0, 0.1742], ["Ga", 0.5044, 0.75, 0.1742], ["Ga", 0.7456, 0.5, 0.1742], ["P", 0.125, 0.125, 0.1306], ["As", 0.375, 0.375, 0.1306], ["P", 0.125, 0.625, 0.1306], ["As", 0.375, 0.875, 0.1306], ["P", 0.625, 0.125, 0.1306], ["As", 0.875, 0.375, 0.1306], ["P", 0.625, 0.625, 0.1306], ["As", 0.875, 0.875, 0.1306], ["Ga", 0.9947, 0.006, 0.0879], ["Ga", 0.2477, 0.2534, 0.0879], ["Ga", 0.0032, 0.4988, 0.0875], ["Ga", 0.2497, 0.7491, 0.0869], ["Ga", 0.4992, 0.003, 0.0853], ["Ga", 0.7488, 0.2487, 0.0865], ["Ga", 0.4997, 0.5026, 0.0867], ["Ga", 0.7456, 0.7514, 0.0863], ["P", 0.1312, 0.3816, 0.0438], ["As", 0.3721, 0.1364, 0.0416], ["P", 0.1179, 0.8773, 0.0503], ["As", 0.3754, 0.6249, 0.0383], ["P", 0.627, 0.3785, 0.0458], ["As", 0.8702, 0.1235, 0.037], ["P", 0.6229, 0.8749, 0.0408], ["As", 0.8745, 0.6219, 0.0427], ["Ga", 0.0372, 0.2347, 0.0029], ["Ga", 0.2257, 0.0074, 0.0077], ["Ga", 0.0105, 0.7528, 0.0054], ["Ga", 0.2144, 0.5322, 0.9965], ["Ga", 0.5173, 0.2549, 0.0008], ["Ga", 0.7038, 0.0206, 0.9939], ["Ga", 0.5262, 0.7304, 0.9963], ["Ga", 0.7345, 0.5059, 0.0008], ["O", 0.1142, 0.1021, 0.9746], ["Y", 0.9372, 0.2998, 0.7311], ["O", 0.8665, 0.6733, 0.7152], ["O", 0.4376, 0.4565, 0.7772], ["O", 0.2334, 0.0477, 0.8275], ["O", 0.9339, 0.8665, 0.6552], ["O", 0.9151, 0.3999, 0.885], ["Si", 0.9818, 0.0879, 0.5412], ["O", 0.1726, 0.4108, 0.8286], ["O", 0.8962, 0.6981, 0.8922], ["Y", 0.2259, 0.0568, 0.8937], ["Y", 0.9406, 0.0366, 0.934], ["Si", 0.2761, 0.7781, 0.6031], ["O", 0.3826, 0.6673, 0.7385], ["O", 0.5515, 0.4704, 0.6212], ["O", 0.1399, 0.8221, 0.7011], ["Si", 0.8177, 0.5696, 0.6851], ["O", 0.455, 0.9561, 0.6606], ["O", 0.9414, 0.8377, 0.9621], ["O", 0.6159, 0.294, 0.7957], ["Y", 0.6319, 0.3277, 0.6687], ["Y", 0.2789, 0.9743, 0.5173], ["Y", 0.1244, 0.6434, 0.5194], ["Y", 0.8658, 0.0784, 0.6505], ["O", 0.0576, 0.9478, 0.8961], ["O", 0.3533, 0.3957, 0.5791], ["O", 0.3198, 0.8915, 0.9846], ["Y", 0.253, 0.5116, 0.621], ["O", 0.7301, 0.272, 0.728], ["Si", 0.5789, 0.8757, 0.6626], ["O", 0.6212, 0.8698, 0.8182], ["O", 0.9323, 0.1629, 0.7943], ["O", 0.5335, 0.6487, 0.8037], ["O", 0.1329, 0.6118, 0.4515], ["O", 0.8303, 0.8218, 0.4677], ["O", 0.8138, 0.9503, 0.7815], ["Y", 0.1212, 0.3781, 0.8973], ["Si", 0.8694, 0.3347, 0.9284], ["Y", 0.6827, 0.4879, 0.7759], ["O", 0.0037, 0.4478, 0.4903], ["Si", 0.3799, 0.8813, 0.9382], ["Y", 0.6616, 0.4736, 0.5166], ["Si", 0.4069, 0.5994, 0.7822], ["O", 0.5692, 0.3339, 0.552], ["O", 0.1257, 0.3066, 0.7477], ["O", 0.2611, 0.1643, 0.6874], ["O", 0.2052, 0.1938, 0.6132], ["Si", 0.1435, 0.1643, 0.6577], ["O", 0.6069, 0.1411, 0.9738], ["Y", 0.3173, 0.3206, 0.7257], ["Y", 0.0037, 0.7653, 0.7495], ["O", 0.9025, 0.4501, 0.687], ["Si", 0.689, 0.9928, 0.8035], ["O", 0.2932, 0.6179, 0.8139], ["O", 0.3161, 0.2708, 0.9004], ["O", 0.645, 0.6114, 0.4624], ["O", 0.0898, 0.2001, 0.8768], ["O", 0.0359, 0.9483, 0.7692], ["Y", 0.3754, 0.0896, 0.6173], ["Y", 0.894, 0.5664, 0.8415], ["Si", 0.3716, 0.3846, 0.9258], ["O", 0.095, 0.0244, 0.656], ["O", 0.0988, 0.4299, 0.5889], ["O", 0.5976, 0.759, 0.6309], ["O", 0.4354, 0.0194, 0.482], ["O", 0.7412, 0.9681, 0.9388], ["Y", 0.7557, 0.7699, 0.9292], ["O", 0.0223, 0.2447, 0.6626], ["Y", 0.4977, 0.6171, 0.6738], ["O", 0.7685, 0.4212, 0.9504], ["O", 0.2732, 0.8396, 0.907], ["O", 0.6508, 0.6268, 0.9708], ["Y", 0.3593, 0.8607, 0.7175], ["O", 0.0583, 0.6196, 0.796], ["Si", 0.3628, 0.0728, 0.8047], ["O", 0.7614, 0.6722, 0.8032], ["O", 0.9857, 0.7631, 0.5288], ["Y", 0.789, 0.7898, 0.6148], ["Y", 0.9196, 0.3948, 0.6188], ["Si", 0.9034, 0.3593, 0.5114], ["O", 0.1147, 0.5858, 0.873], ["O", 0.4965, 0.2451, 0.6248], ["O", 0.5195, 0.4103, 0.4773], ["O", 0.14, 0.8142, 0.6188], ["O", 0.1249, 0.0788, 0.5439], ["O", 0.4169, 0.0158, 0.9221], ["Y", 0.7824, 0.2736, 0.8399], ["Y", 0.1284, 0.2132, 0.8076], ["O", 0.7076, 0.4709, 0.8467], ["Y", 0.5911, 0.1008, 0.9008], ["O", 0.3349, 0.2135, 0.7879], ["O", 0.2532, 0.4466, 0.948], ["O", 0.9675, 0.2317, 0.5242], ["O", 0.624, 0.0734, 0.7668], ["Si", 0.49, 0.362, 0.5936], ["O", 0.6433, 0.6977, 0.8766], ["O", 0.5494, 0.8013, 0.7057], ["O", 0.4263, 0.469, 0.8884], ["O", 0.3649, 0.1431, 0.5519], ["O", 0.2831, 0.2842, 0.4866], ["O", 0.6002, 0.2877, 0.8825], ["O", 0.3508, 0.4633, 0.6776], ["O", 0.9042, 0.0924, 0.7191], ["O", 0.4608, 0.1053, 0.8413], ["O", 0.8217, 0.5967, 0.6345], ["Si", 0.8763, 0.8493, 0.5144], ["O", 0.3308, 0.8983, 0.582], ["O", 0.8585, 0.4112, 0.7889], ["O", 0.1137, 0.6499, 0.9748], ["O", 0.2516, 0.6628, 0.572], ["O", 0.6169, 0.1512, 0.4555], ["O", 0.509, 0.2449, 0.7201], ["O", 0.9378, 0.9911, 0.5031], ["O", 0.678, 0.5257, 0.7007], ["Si", 0.1642, 0.5586, 0.8254], ["O", 0.8245, 0.2029, 0.9144], ["Y", 0.4488, 0.3153, 0.8364], ["O", 0.3843, 0.9749, 0.7691], ["Si", 0.9239, 0.038, 0.7656], ["Si", 0.6161, 0.2132, 0.7525], ["Y", 0.2002, 0.2717, 0.5509], ["O", 0.7772, 0.8449, 0.5505], ["O", 0.4995, 0.7971, 0.9447], ["Si", 0.6421, 0.7263, 0.8265], ["Y", 0.0848, 0.7573, 0.9116], ["O", 0.7876, 0.3437, 0.4793], ["O", 0.1514, 0.0838, 0.4579], ["O", 0.7011, 0.9526, 0.6531], ["Y", 0.4703, 0.2233, 0.5007], ["O", 0.9098, 0.0674, 0.5833], ["O", 0.7164, 0.0752, 0.8444], ["O", 0.9928, 0.327, 0.9561], ["O", 0.3414, 0.7106, 0.6429], ["Si", 0.0778, 0.8782, 0.6588], ["O", 0.2356, 0.7941, 0.4905], ["Y", 0.6152, 0.491, 0.9041], ["O", 0.8406, 0.4256, 0.551], ["O", 0.7846, 0.2591, 0.6374], ["O", 0.4781, 0.3668, 0.9596]]}, "definitions": "The barrier for holes is the channel's valence edge less the insulator's, and that for electrons is the insulator's conduction edge less the channel's. By our own rule, the glass's valence edge passes over one filled level for every 20 anions, which in oxides usually puts it 0.2 to 0.7 eV under the highest, and with nitrogen can put it further. Its conduction edge passes over up to as many empty levels that are spread over fewer than ten atoms.", "run_times": ["r²SCAN and HSE06 on the channel's crystal in our DFT code (8 atoms): 49 s on 16 vCPUs (AMD EPYC).", "melt, quench and vibrations of the glass with PET-MAD, 6 runs (108 atoms): 786 to 2,354 s each on 4 vCPUs (AMD EPYC, Intel Xeon).", "r²SCAN relaxation of the glass in our DFT code, 6 runs (108 atoms): 112 to 362 s each on 16 vCPUs (AMD EPYC, Intel Xeon).", "levels of the glass in our DFT code, once with HSE06 and twice with dielectric-dependent PBE0, 6 runs (108 atoms): 221 to 355 s each on 16 vCPUs (AMD EPYC, Intel Xeon).", "melt and quench of the insulator on the channel with PET-MAD, 10 runs (227 atoms): 873 to 2,017 s each on 16 vCPUs (AMD EPYC).", "r²SCAN relaxation of the stack in our DFT code, 10 runs (227 atoms): 156 to 413 s each on 16 vCPUs (AMD EPYC, Intel Xeon)."]}